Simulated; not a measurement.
{"formula": "K2MgF4", "space_group": "I4/mmm", "property": "Seebeck coefficient against doping and temperature", "of": {"carriers": "electrons"}, "method": {"name": "Boltzmann equation at a constant relaxation time, on HSE06's bands with spin–orbit coupling, as our own script fitted them to its levels and r²SCAN's", "program": "The DFT code and BoltzTraP2 26.3.1", "known_error": "In our only tests with gaps over 1 eV in r²SCAN, on three oxides and TiCoSb, whose gaps reach 2.2 eV, it fell short of all 14 measured coefficients, typically by a third."}, "notes": ["BoltzTraP2 interpolated the bands from 83 k-points that symmetry leaves distinct, and misses further points near the edges by about 2 meV.", "Each mass is that of one parabolic band with as many electrons and the same conductivity or Seebeck coefficient.", "The values without an axis are for grains of all orientations side by side.", "While one sign of carrier conducts, the coefficient depends on how the relaxation time changes with energy, and not on its length. The second set of values has scattering in proportion to the density of states, which in doped crystals missed measurements by more, nearly always falling short, and sometimes had the wrong sign.", "The highest power factor is sought among the dopings of 10¹⁷ to 10²¹ per cm³ that give the coefficient the carriers' own sign, and leave the Fermi level within 0.5 eV of the gap.", "Doping only moves the Fermi level in the static crystal's bands, which is crude at 10²¹ per cm³. Phonon drag and polarons are left out, and whether the crystal can be so doped or so heated isn't calculated.", "The remaining notes are on the crystal's structure and ground state.", "The gap of a halide in r²SCAN is typically 25 to 35% too narrow, by our tests."], "caution": "Some of these results are doubtful; see the notes after them.", "structure": {"cell": {"a": 3.959, "c": 13.126}, "sites": [["K", "4e", 0, 0, 0.3524], ["Mg", "2a", 0, 0, 0], ["F", "4c", 0, 0.5, 0], ["F", "4e", 0, 0, 0.1522]], "relaxed_in": "r²SCAN", "starting_structure": "a calculated one from the Materials Project"}, "values": {"net_doping_per_cm3": [1e+18, 1e+19, 1e+20, 1e+21], "seebeck_coefficient_microvolt_per_K": {"300 K": [-420, -228, -76, null], "600 K": [-509, -313, -136, null], "900 K": [-562, -365, -179, null]}, "seebeck_coefficient_with_scattering_by_density_of_states_microvolt_per_K": {"300 K": [-371, -185, -51, null], "600 K": [-462, -267, -99, null], "900 K": [-514, -318, -136, null]}, "seebeck_coefficient_by_axis_microvolt_per_K": {"a": {"300 K": [-420, -228, -77, null], "600 K": [-510, -314, -136, null], "900 K": [-563, -366, -180, null]}, "c": {"300 K": [-420, -227, -76, null], "600 K": [-509, -312, -134, null], "900 K": [-561, -364, -177, null]}}, "conductivity_over_relaxation_time_1e18_per_ohm_m_s": {"300 K": [0.049, 0.49, 4.8, null], "600 K": [0.049, 0.48, 4.7, null], "900 K": [0.048, 0.47, 4.7, null]}, "conductivity_over_relaxation_time_by_axis_1e18_per_ohm_m_s": {"a": {"300 K": [0.051, 0.51, 5.0, null], "600 K": [0.05, 0.5, 4.9, null], "900 K": [0.049, 0.49, 4.8, null]}, "c": {"300 K": [0.046, 0.46, 4.5, null], "600 K": [0.045, 0.45, 4.4, null], "900 K": [0.044, 0.44, 4.3, null]}}, "fermi_level_above_the_conduction_band_bottom_eV": {"300 K": [-0.06, 0.01, 0.13, null], "600 K": [-0.18, -0.05, 0.12, null], "900 K": [-0.31, -0.13, 0.09, null]}, "conductivity_mass_in_electron_masses": {"300 K": [0.57, 0.57, 0.59, null], "600 K": [0.58, 0.58, 0.59, null], "900 K": [0.59, 0.59, 0.6, null]}, "seebeck_mass_in_electron_masses": {"300 K": [0.56, 0.56, 0.57, null], "600 K": [0.57, 0.57, 0.57, null], "900 K": [0.57, 0.57, 0.57, null]}, "highest_power_factor_over_relaxation_time_1e10_W_per_m_K2_s": {"300 K": 3.1, "600 K": 8.7, "900 K": 16}, "doping_at_that_power_factor_per_cm3": {"300 K": 4e+19, "600 K": 1e+20, "900 K": 2e+20}, "seebeck_coefficient_at_that_power_factor_microvolt_per_K": {"300 K": -129, "600 K": -131, "900 K": -136}, "gap_of_these_bands_eV": 8.83}, "ground_state": {"method": "r²SCAN", "program": "dft", "energy_above_hull_meV_per_atom": 0, "magnetic_order": "none"}, "notes_on_the_results": {"notes": ["The bands are r²SCAN's, corrected by a fit to HSE06's own levels at 55 k-points. Near the edges the fit misses a point that is left out of it by about 1 meV, on average.", "The bands have a gap of 8.83 eV, against a gap of 7.50 eV in r²SCAN with spin–orbit coupling.", "Within 0.3 eV of their bottom, the conduction bands have minima at Γ (one valley).", "A null Seebeck coefficient at one doping is where the Fermi level would lie over 0.5 eV beyond the gap, which wasn't calculated."]}, "run_times": {"this_property": ["r²SCAN+SOC single point with band energies, 2 runs (7 atoms, 100 k-points): 7 s (bands at 48 k-points) and 8 s (bands at 59 k-points) on 16 vCPUs (AMD EPYC).", "r²SCAN+SOC single point with band energies, 2 runs (7 atoms, 100 k-points): 10 s (bands at 12 k-points) and 13 s (bands at 16 k-points) on 4 vCPUs (AMD EPYC).", "Gaussian-process model of a hybrid's correction to the bands, 3 runs: 1 to 2 s each on 4 vCPUs, summing to 5 s.", "HSE06+SOC single point with band energies, 2 runs (7 atoms, 75 k-points, light settings): 30 s (bands at 19 k-points) and 34 s (bands at 24 k-points) on 16 vCPUs (AMD EPYC).", "BoltzTraP2, band interpolation and Boltzmann transport (7 atoms, 10 bands, 83 irreducible k-points): 5 s on 4 vCPUs (AMD EPYC).", "BoltzTraP2, band interpolation and search for valleys (7 atoms, 10 bands, 83 irreducible k-points): 4 s on 4 vCPUs (AMD EPYC).", "Together these used 24 vCPU-minutes."]}}